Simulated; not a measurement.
{"series": "Ions by the loss of NHtBu from In(NHtBu)X2, in the gas", "what_changes": "the ligand X", "about": "These values are gathered from the members' own records, and the series may have further members that aren't given here. A pair of members is compared in the methods that have both. The methods disagree on it if two put it in opposite orders, each by more than any stated margin, and it's otherwise too close to tell if one is within that margin. Signs are counted likewise. A percentage is null where the mean size is within the margin. Agreement between methods doesn't show that they're right.", "quantities": [{"quantity": "the threshold at 0 K of dissociative attachment, with the electron on what is lost, in eV", "methods_and_checks": ["A threshold is the least energy that an electron has to bring for the parts at rest, with no barrier or resonance calculated, and a negative one means that the step gives out energy. Single points in PySCF, in a triple-zeta basis with diffuse functions (quadruple zeta for CCSD(T)), on ωB97X-D3(BJ) structures, with a shared spin–orbit shift and, unless the value is vertical, zero-point energy. A member may never have been made. Each ion has the lowest form that any start reached. Other isomers weren't searched for, and may lie lower. Thresholds of attachment aren't checked against measurements."], "members": [{"member": "e⁻ + InH2(NHtBu) → InH2 + NHtBu⁻ (X = H)", "ωB97M-V": 2.3, "PBE0-D3(BJ)": 2.28, "r²SCAN-D4": 2.17, "B2GP-PLYP-D3(BJ)": 2.36, "CCSD(T)": 2.31}, {"member": "e⁻ + InMe2(NHtBu) → InMe2 + NHtBu⁻ (X = Me)", "ωB97M-V": 2.3, "PBE0-D3(BJ)": 2.25, "r²SCAN-D4": 2.13, "B2GP-PLYP-D3(BJ)": 2.32}, {"member": "e⁻ + InCl2(NHtBu) → InCl2 + NHtBu⁻ (X = Cl)", "ωB97M-V": 2.02, "PBE0-D3(BJ)": 1.97, "r²SCAN-D4": 1.84, "B2GP-PLYP-D3(BJ)": 2.04}], "agreement": {"margin": 0.05, "all methods": {"on_each_member's_sign": {"agree": 3, "disagree": 0}, "on_each_pair's_order": {"agree": 2, "disagree": 0, "too_close_to_tell": 1}}, "PBE0-D3(BJ) against ωB97M-V": {"on_each_member's_sign": {"agree": 3, "disagree": 0}, "on_each_pair's_order": {"agree": 2, "disagree": 0, "too_close_to_tell": 1}, "mean_difference": -0.04, "mean_absolute_difference_as_percent_of_the_mean_size": 1.8, "mean_absolute_difference_in_changes_between_members_as_percent_of_their_mean_size": 10.7}, "r²SCAN-D4 against ωB97M-V": {"on_each_member's_sign": {"agree": 3, "disagree": 0}, "on_each_pair's_order": {"agree": 2, "disagree": 0, "too_close_to_tell": 1}, "mean_difference": -0.16, "mean_absolute_difference_as_percent_of_the_mean_size": 7.3, "mean_absolute_difference_in_changes_between_members_as_percent_of_their_mean_size": 17.9}, "B2GP-PLYP-D3(BJ) against ωB97M-V": {"on_each_member's_sign": {"agree": 3, "disagree": 0}, "on_each_pair's_order": {"agree": 2, "disagree": 0, "too_close_to_tell": 1}, "mean_difference": 0.0333, "mean_absolute_difference_as_percent_of_the_mean_size": 1.5, "mean_absolute_difference_in_changes_between_members_as_percent_of_their_mean_size": 14.3}}}, {"quantity": "the threshold at 0 K of dissociative ionisation, in eV", "methods_and_checks": ["A threshold is the least energy that an electron has to bring for the parts at rest, with no barrier or resonance calculated, and a negative one means that the step gives out energy. Single points in PySCF, in a triple-zeta basis with diffuse functions (quadruple zeta for CCSD(T)), on ωB97X-D3(BJ) structures, with a shared spin–orbit shift and, unless the value is vertical, zero-point energy. A member may never have been made. Each ion has the lowest form that any start reached. Other isomers weren't searched for, and may lie lower. The check that follows covers only the members that are marked as within it. On 16 measured thresholds of dissociative ionisation (of halomethanes, three hydrides and three carbonyls), ωB97M-V is off by a mean of 0.25 eV (2.1%), which passes the limit of 3% that was set beforehand, as do its trends."], "members": [{"member": "e⁻ + InH2(NHtBu) → InH2⁺ + NHtBu + 2 e⁻ (X = H)", "ωB97M-V": 9.69, "PBE0-D3(BJ)": 9.59, "r²SCAN-D4": 9.59, "B2GP-PLYP-D3(BJ)": 9.74, "CCSD(T)": 9.8}, {"member": "e⁻ + InMe2(NHtBu) → InMe2⁺ + NHtBu + 2 e⁻ (X = Me)", "ωB97M-V": 8.85, "PBE0-D3(BJ)": 8.67, "r²SCAN-D4": 8.65, "B2GP-PLYP-D3(BJ)": 8.83}, {"member": "e⁻ + InCl2(NHtBu) → InCl2⁺ + NHtBu + 2 e⁻ (X = Cl)", "ωB97M-V": 10.84, "PBE0-D3(BJ)": 10.72, "r²SCAN-D4": 10.71, "B2GP-PLYP-D3(BJ)": 10.9}], "agreement": {"margin": 0.05, "all methods": {"on_each_member's_sign": {"agree": 3, "disagree": 0}, "on_each_pair's_order": {"agree": 3, "disagree": 0}}, "PBE0-D3(BJ) against ωB97M-V": {"on_each_member's_sign": {"agree": 3, "disagree": 0}, "on_each_pair's_order": {"agree": 3, "disagree": 0}, "mean_difference": -0.133, "mean_absolute_difference_as_percent_of_the_mean_size": 1.4, "mean_absolute_difference_in_changes_between_members_as_percent_of_their_mean_size": 4.0}, "r²SCAN-D4 against ωB97M-V": {"on_each_member's_sign": {"agree": 3, "disagree": 0}, "on_each_pair's_order": {"agree": 3, "disagree": 0}, "mean_difference": -0.143, "mean_absolute_difference_as_percent_of_the_mean_size": 1.5, "mean_absolute_difference_in_changes_between_members_as_percent_of_their_mean_size": 5.0}, "B2GP-PLYP-D3(BJ) against ωB97M-V": {"on_each_member's_sign": {"agree": 3, "disagree": 0}, "on_each_pair's_order": {"agree": 3, "disagree": 0}, "mean_difference": 0.03, "mean_absolute_difference_as_percent_of_the_mean_size": 0.4, "mean_absolute_difference_in_changes_between_members_as_percent_of_their_mean_size": 4.0}}}, {"quantity": "the threshold at 0 K of dissociative attachment, with the electron on what remains, in eV", "methods_and_checks": ["A threshold is the least energy that an electron has to bring for the parts at rest, with no barrier or resonance calculated, and a negative one means that the step gives out energy. Single points in PySCF, in a triple-zeta basis with diffuse functions (quadruple zeta for CCSD(T)), on ωB97X-D3(BJ) structures, with a shared spin–orbit shift and, unless the value is vertical, zero-point energy. A member may never have been made. Each ion has the lowest form that any start reached. Other isomers weren't searched for, and may lie lower. Thresholds of attachment aren't checked against measurements."], "members": [{"member": "e⁻ + InH2(NHtBu) → InH2⁻ + NHtBu (X = H)", "ωB97M-V": 1.68, "PBE0-D3(BJ)": 1.57, "r²SCAN-D4": 1.49, "B2GP-PLYP-D3(BJ)": 1.77, "CCSD(T)": 1.71}, {"member": "e⁻ + InMe2(NHtBu) → InMe2⁻ + NHtBu (X = Me)", "ωB97M-V": 1.8, "PBE0-D3(BJ)": 1.7, "r²SCAN-D4": 1.59, "B2GP-PLYP-D3(BJ)": 1.81}, {"member": "e⁻ + InCl2(NHtBu) → InCl2⁻ + NHtBu (X = Cl)", "ωB97M-V": -0.56, "PBE0-D3(BJ)": -0.63, "r²SCAN-D4": -0.73, "B2GP-PLYP-D3(BJ)": -0.57}], "agreement": {"margin": 0.05, "all methods": {"on_each_member's_sign": {"agree": 3, "disagree": 0}, "on_each_pair's_order": {"agree": 2, "disagree": 0, "too_close_to_tell": 1}}, "PBE0-D3(BJ) against ωB97M-V": {"on_each_member's_sign": {"agree": 3, "disagree": 0}, "on_each_pair's_order": {"agree": 3, "disagree": 0}, "mean_difference": -0.0933, "mean_absolute_difference_as_percent_of_the_mean_size": 6.9, "mean_absolute_difference_in_changes_between_members_as_percent_of_their_mean_size": 1.7}, "r²SCAN-D4 against ωB97M-V": {"on_each_member's_sign": {"agree": 3, "disagree": 0}, "on_each_pair's_order": {"agree": 3, "disagree": 0}, "mean_difference": -0.19, "mean_absolute_difference_as_percent_of_the_mean_size": 14.1, "mean_absolute_difference_in_changes_between_members_as_percent_of_their_mean_size": 1.7}, "B2GP-PLYP-D3(BJ) against ωB97M-V": {"on_each_member's_sign": {"agree": 3, "disagree": 0}, "on_each_pair's_order": {"agree": 2, "disagree": 0, "too_close_to_tell": 1}, "mean_difference": 0.03, "mean_absolute_difference_as_percent_of_the_mean_size": 2.7, "mean_absolute_difference_in_changes_between_members_as_percent_of_their_mean_size": 4.2}}}]}